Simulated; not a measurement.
{"series": "W adatoms at steps of Ag", "what_changes": "the step", "about": "These values are gathered from the members' own records, and the series may have further members that aren't given here. A pair of members is compared in the methods that have both. The methods disagree on it if two put it in opposite orders, each by more than any stated margin, and it's otherwise too close to tell if one is within that margin. Signs are counted likewise. A percentage is null where the mean size is within the margin. Agreement between methods doesn't show that they're right.", "quantities": [{"quantity": "energy at the step's foot, from the terrace, in eV", "methods_and_checks": ["Plane-wave PAW in the DFT code. Sites and paths were searched on a learned potential that was corrected to each member's first method, and were converged in every semilocal one, while any hybrid's values are single points. The steps lie only four to six rows apart, and wider terraces weren't tried. That, the slab's thinness and its k-mesh can each move a small value by a large part of itself. It is negative where the step's foot binds the adatom more strongly than the terrace does. It wasn't checked against measurements."], "members": [{"member": "a B step (with a triangular microfacet) of Ag(111)", "note": "Its own record lists a doubt, and the adatom is only metastable on the surface.", "r²SCAN+rVV10": -0.868, "PBEsol": -1.02, "RPBE": -0.7}, {"member": "a close-packed step of Ag(100)", "note": "Its own record lists a doubt, and the adatom is only metastable on the surface.", "r²SCAN+rVV10": -0.525, "PBEsol": -0.576, "RPBE": -0.389}, {"member": "an A step (with a square microfacet) of Ag(111)", "note": "Its own record lists a doubt, and the adatom is only metastable on the surface.", "r²SCAN+rVV10": -0.9, "PBEsol": -1.054, "RPBE": -0.746}], "agreement": {"margin": 0.02, "all methods": {"on_each_member's_sign": {"agree": 3, "disagree": 0}, "on_each_pair's_order": {"agree": 3, "disagree": 0}}, "PBEsol against r²SCAN+rVV10": {"on_each_member's_sign": {"agree": 3, "disagree": 0}, "on_each_pair's_order": {"agree": 3, "disagree": 0}, "mean_difference": -0.119, "mean_absolute_difference_as_percent_of_the_mean_size": 15.6, "mean_absolute_difference_in_changes_between_members_as_percent_of_their_mean_size": 27.5}, "RPBE against r²SCAN+rVV10": {"on_each_member's_sign": {"agree": 3, "disagree": 0}, "on_each_pair's_order": {"agree": 3, "disagree": 0}, "mean_difference": 0.153, "mean_absolute_difference_as_percent_of_the_mean_size": 20.0, "mean_absolute_difference_in_changes_between_members_as_percent_of_their_mean_size": 8.5}}}, {"quantity": "adsorption energy at the step's foot, in eV", "methods_and_checks": ["Plane-wave PAW in the DFT code. Sites and paths were searched on a learned potential that was corrected to each member's first method, and were converged in every semilocal one, while any hybrid's values are single points. The steps lie only four to six rows apart, and wider terraces weren't tried. That, the slab's thinness and its k-mesh can each move a small value by a large part of itself. An adsorption energy is from the clean slab and the free atom, and is negative where the atom binds. Against 26 measured adsorption energies of metal atoms, nearly all on metals, r²SCAN+rVV10's median error is 26% (0.53 eV; always guessing the measured median gives 15%), and it binds too strongly in 21. That misses our mark of 10%."], "members": [{"member": "a B step (with a triangular microfacet) of Ag(111)", "note": "Its own record lists a doubt, and the adatom is only metastable on the surface.", "r²SCAN+rVV10": -3.277, "PBEsol": -3.822, "RPBE": -2.633}, {"member": "a close-packed step of Ag(100)", "note": "Its own record lists a doubt, and the adatom is only metastable on the surface.", "r²SCAN+rVV10": -3.228, "PBEsol": -3.784, "RPBE": -2.564}, {"member": "an A step (with a square microfacet) of Ag(111)", "note": "Its own record lists a doubt, and the adatom is only metastable on the surface.", "r²SCAN+rVV10": -3.277, "PBEsol": -3.836, "RPBE": -2.638}], "agreement": {"margin": 0.02, "all methods": {"on_each_member's_sign": {"agree": 3, "disagree": 0}, "on_each_pair's_order": {"agree": 2, "disagree": 0, "too_close_to_tell": 1}}, "PBEsol against r²SCAN+rVV10": {"on_each_member's_sign": {"agree": 3, "disagree": 0}, "on_each_pair's_order": {"agree": 2, "disagree": 0, "too_close_to_tell": 1}, "mean_difference": -0.553, "mean_absolute_difference_as_percent_of_the_mean_size": 17.0, "mean_absolute_difference_in_changes_between_members_as_percent_of_their_mean_size": 28.6}, "RPBE against r²SCAN+rVV10": {"on_each_member's_sign": {"agree": 3, "disagree": 0}, "on_each_pair's_order": {"agree": 2, "disagree": 0, "too_close_to_tell": 1}, "mean_difference": 0.649, "mean_absolute_difference_as_percent_of_the_mean_size": 19.9, "mean_absolute_difference_in_changes_between_members_as_percent_of_their_mean_size": 51.0}}}, {"quantity": "barrier for hopping along the step's foot, in eV", "methods_and_checks": ["Plane-wave PAW in the DFT code. Sites and paths were searched on a learned potential that was corrected to each member's first method, and were converged in every semilocal one, while any hybrid's values are single points. The steps lie only four to six rows apart, and wider terraces weren't tried. That, the slab's thinness and its k-mesh can each move a small value by a large part of itself. A barrier for hopping is the highest saddle on the lowest route that was found from the adatom's lowest site to a copy of it, less that site's energy. Against 5 measured barriers along steps, r²SCAN+rVV10's median error is 35% (0.27 eV), and against 10 measured Ehrlich–Schwoebel barriers it is 0.15 eV (120% of their mean size), with 0.68 eV the worst. PBEsol's are 39% and 136%, and RPBE's 30% and 98%. Always guessing the median measured value would err by 18% and 0.05 eV (44%), so both miss our marks. It was noticed afterwards that one measured descent probably counts from a trap at the step's brink. Counted so, r²SCAN+rVV10's median error falls to 0.10 eV (85%), which still misses. Real steps have kinks, at which descent can be easier."], "members": [{"member": "a close-packed step of Ag(100)", "note": "Its own record lists a doubt, and the adatom is only metastable on the surface.", "r²SCAN+rVV10": 0.409, "PBEsol": 0.518, "RPBE": 0.383}, {"member": "an A step (with a square microfacet) of Ag(111)", "note": "Its own record lists a doubt, and the adatom is only metastable on the surface.", "r²SCAN+rVV10": 0.377, "PBEsol": 0.493, "RPBE": 0.377}], "agreement": {"margin": 0.02, "all methods": {"on_each_member's_sign": {"agree": 2, "disagree": 0}, "on_each_pair's_order": {"agree": 0, "disagree": 0, "too_close_to_tell": 1}}, "PBEsol against r²SCAN+rVV10": {"on_each_member's_sign": {"agree": 2, "disagree": 0}, "on_each_pair's_order": {"agree": 1, "disagree": 0}, "mean_difference": 0.113, "mean_absolute_difference_as_percent_of_the_mean_size": 28.6, "mean_absolute_difference_in_changes_between_members_as_percent_of_their_mean_size": 21.9}, "RPBE against r²SCAN+rVV10": {"on_each_member's_sign": {"agree": 2, "disagree": 0}, "on_each_pair's_order": {"agree": 0, "disagree": 0, "too_close_to_tell": 1}, "mean_difference": -0.013, "mean_absolute_difference_as_percent_of_the_mean_size": 3.3, "mean_absolute_difference_in_changes_between_members_as_percent_of_their_mean_size": 81.2}}}]}